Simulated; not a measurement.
{"material": "Cmcm Zr₃AlN(010) on Pnma TiSi(001)", "family": "joints between two conductors", "design": {"substrate": "TiSi", "film": "Zr3AlN", "fit": 1}, "method": "One abrupt interface between two stoichiometric slabs in vacuum, at 0 K, with the film strained to the substrate. Indices are on the axes of each space group's standard setting. Each crystal was relaxed beforehand in r²SCAN+rVV10 in VASP. The learned potential PET-MAD ranked its faces and endings, and with D3 chose the arrangement, and but for magnetic metals and some other magnets set the film's thinning and inner displacements and each slab's far face, which DFT holds as they are. r²SCAN+rVV10 in our DFT code (PAW, 480 eV, dipole correction) relaxed up to 6 Å on each side of the interface, and the same atoms of each slab alone, for up to three pairs of endings. The values are those of the pair with the highest work of separation less the cost of its two cuts, which is the potential's less what the bare slabs gain in DFT.", "check_against_measurements": {"summary": "The works were compared with published values for 30 pairs. The 6 pairs of solid elements, whose values rest on estimated surface energies, were 0.27 J/m² off (root mean square), but the 24 of a metal on a carbide, nitride or boride, mostly measured as liquid drops and then raised by 28% (the median by which the solid metals' calculated surface energies exceed their liquids' measured surface tensions), were 1.3 J/m² too high on average, and their differences hardly beat predicting none (1.15 against 1.26 J/m²). The work functions of 41 faces, nearly all of elements, were 0.31 eV off, and 0.11 eV too low on average. Works between other compounds, and the distance, are unchecked. About a fifth of the library was added after this comparison: most of its magnets, ordered alloys and semimetals, every crystal of over 24 atoms, and those with Pr, Nd or a noble gas.", "properties": {"work of separation": {"bar": "missed, with an error in a change of 1.18 J/m², against a bar of 0.45 and 1.44 for predicting no change", "least_change_taken_as_resolved": "1.45 J/m²"}, "contact potential": {"bar": "missed, with an error in a change of 0.41 eV, against a bar of 0.30 and 0.82 for predicting no change", "least_change_taken_as_resolved": "0.45 eV"}}}, "warnings": ["Nothing tests how far the two crystals would react in time, or whether this interface could be grown. Other faces, endings or oxygen contents can give very different values."], "substrate": {"formula": "TiSi", "space_group": "Pnma", "lattice_lengths_A": [6.5, 3.627, 4.988], "face": "(001)", "cells_in_the_ending": 1, "outer_planes_before_relaxing": "TiSi, TiSi at 1.2 Å, TiSi at 2.5 Å", "on_the_relaxed_bare_face": "each element's outermost atom lies at a depth of 0.0 Å for Si and 0.1 Å for Ti", "bare_work_function_eV": 3.98}, "film": {"formula": "Zr3AlN", "space_group": "Cmcm", "lattice_lengths_A": [3.361, 11.527, 8.983], "face": "(010)", "cells_in_the_ending": 1, "outer_planes_before_relaxing": "Zr₂, Zr at 0.9 Å, N₂ at 1.5 Å, Zr at 2.0 Å", "on_the_relaxed_bare_face": "each element's outermost atom lies at a depth of 0.0 Å for Zr, 1.4 Å for N and 4.3 Å for Al", "note": "The lattice lengths are the unstrained crystal's, and the bare levels the strained film's.", "bare_work_function_eV": 4.02}, "fit": "4 cells of Zr₃AlN(010) on 5 of TiSi(001), with [100] along [100], in 117.9 Å² and 180 atoms; the film is strained by +0.9% and −3.3% in the plane and +1.3% along its normal", "values": {"work_of_separation_J_per_m2": 3.02, "shortest_distance_across_A": 2.55, "contact_potential_eV": 0.04}, "standard_errors": {}, "definitions": {"work_of_separation_J_per_m2": "The energy to part the interface into two relaxed slabs, with the film still strained.", "shortest_distance_across_A": "The shortest distance between an atom of the substrate and one of the film.", "contact_potential_eV": "The film's work function less the substrate's, on the bare faces that join."}, "search": ["the learned potential PET-MAD, with D3's dispersion, relaxed 30 placings of 3 pairs of endings, and has a work of separation of 3.37 J/m² for this one", "TiSi ends, before relaxing and in one cell of its face, in TiSi, TiSi at 1.2 Å, TiSi at 2.5 Å", "Zr₃AlN ends, before relaxing and in one cell of its face, in Zr₂, Zr at 0.9 Å, N₂ at 1.5 Å, Zr at 2.0 Å"], "other_endings": ["in the same DFT with Zr₃AlN ending in Al, Zr₂ at 1.5 Å, Zr at 2.4 Å, N₂ at 2.9 Å (the cut goes through a plane of Al₂, and leaves it partly filled, with Al), which ranks 0.19 J/m² behind: contact potential +0.80 eV and work of separation 2.79 J/m², with a bare work function of 4.79 eV for Zr₃AlN and Al–Si nearest across (its joined cell's furthest atom, of Si, moved 1.87 Å; less sure, for a rearranged joined cell)", "in the same DFT with Zr₃AlN ending in Al₂, Zr₂ at 1.5 Å, Zr at 2.4 Å, N₂ at 2.9 Å, which ranks 0.36 J/m² behind: contact potential +0.34 eV and work of separation 2.65 J/m², with a bare work function of 4.32 eV for Zr₃AlN and Al–Si nearest across (its joined cell's furthest atom, of Al, moved 1.85 Å; less sure, for a rearranged joined cell and a rearranged bare slab)"], "bonding": "shortest distance across 2.55 Å (Zr–Si, the film's atom first); contacts within 1.17 times their covalent radii and 0.7 Å of both atoms' shortest: Zr–Si 15.3 per nm² at 2.55–3.25 Å, Zr–Ti 11.9 per nm² at 2.68–3.48 Å", "structure": {"cell_A": [[0.0, 6.5, 0.0], [-18.135, 0.0, 0.0], [0.0, 0.0, 38.4]], "symbols": "Ti Si Si Ti Ti Si Si Ti Ti Si Si Ti Ti Si Si Ti Ti Si Si Ti Ti Si Si Ti Ti Si Si Ti Ti Si Si Ti Ti Si Si Ti Ti Si Si Ti Ti Si Si Ti Ti Si Si Ti Ti Si Si Ti Ti Si Si Ti Ti Si Si Ti Ti Si Si Ti Ti Si Si Ti Ti Si Si Ti Ti Si Si Ti Ti Si Si Ti Ti Si Si Ti Ti Si Si Ti Ti Si Si Ti Ti Si Si Ti Ti Si Si Ti Al Al Zr Zr Zr N N Zr Zr Zr Al Al Zr Zr Zr N N Zr Zr Zr Al Al Zr Zr Zr N N Zr Zr Zr Al Al Zr Zr Zr N N Zr Zr Zr Al Al Zr Zr Zr N N Zr Zr Zr Al Al Zr Zr Zr N N Zr Zr Zr Al Al Zr Zr Zr N N Zr Zr Zr Al Al Zr Zr Zr N N Zr Zr Zr", "substrate_atoms": 100, "positions_from_the_learned_potential_A": [[-13.6, 1.91, 7.73], [-11.79, 0.22, 7.63], [-11.79, 3.55, 8.56], [-13.6, 5.38, 8.79], [-11.79, 1.16, 10.08], [-13.6, 2.98, 10.11], [-13.6, 6.21, 11.19], [-11.79, 4.4, 11.24], [-13.6, 2.11, 12.53], [-11.79, 0.29, 12.61], [-11.79, 3.54, 13.66], [-13.6, 5.34, 13.72], [-11.76, 1.12, 15.03], [-13.59, 2.95, 15.07], [-13.59, 6.22, 16.11], [-11.77, 4.34, 16.25], [-13.53, 2.05, 17.44], [-11.8, 0.2, 17.67], [-11.68, 3.27, 18.68], [-13.73, 5.25, 18.46], [-9.98, 1.91, 7.73], [-8.16, 0.22, 7.63], [-8.16, 3.55, 8.56], [-9.98, 5.38, 8.79], [-8.16, 1.16, 10.08], [-9.98, 2.98, 10.11], [-9.97, 6.21, 11.19], [-8.16, 4.4, 11.24], [-9.97, 2.11, 12.53], [-8.16, 0.29, 12.61], [-8.16, 3.54, 13.66], [-9.97, 5.34, 13.75], [-8.18, 1.12, 15.03], [-9.97, 2.93, 15.08], [-9.97, 6.15, 16.18], [-8.17, 4.34, 16.26], [-9.96, 1.99, 17.46], [-8.14, 0.2, 17.67], [-8.24, 3.28, 18.7], [-9.97, 5.21, 18.71], [-6.35, 1.91, 7.73], [-4.53, 0.22, 7.63], [-4.54, 3.55, 8.56], [-6.35, 5.38, 8.79], [-4.54, 1.16, 10.08], [-6.35, 2.98, 10.11], [-6.35, 6.21, 11.19], [-4.53, 4.4, 11.24], [-6.35, 2.11, 12.53], [-4.53, 0.29, 12.61], [-4.53, 3.54, 13.66], [-6.35, 5.34, 13.72], [-4.54, 1.17, 14.99], [-6.36, 2.95, 15.07], [-6.35, 6.22, 16.1], [-4.53, 4.42, 16.19], [-6.41, 2.06, 17.43], [-4.5, 0.39, 17.59], [-4.63, 3.3, 18.58], [-6.21, 5.24, 18.44], [-2.72, 1.91, 7.73], [-0.91, 0.22, 7.63], [-0.91, 3.55, 8.56], [-2.72, 5.38, 8.79], [-0.91, 1.16, 10.08], [-2.72, 2.98, 10.11], [-2.72, 6.21, 11.19], [-0.91, 4.4, 11.24], [-2.72, 2.11, 12.53], [-0.91, 0.29, 12.61], [-0.91, 3.54, 13.66], [-2.72, 5.34, 13.72], [-0.91, 1.19, 14.99], [-2.72, 2.98, 15.11], [-2.7, 6.28, 16.08], [-0.91, 4.39, 16.3], [-2.63, 2.16, 17.58], [-0.91, 0.33, 17.67], [-0.92, 3.65, 19.06], [-2.76, 5.27, 18.38], [-17.23, 1.91, 7.73], [-15.42, 0.22, 7.63], [-15.42, 3.55, 8.56], [-17.23, 5.38, 8.79], [-15.42, 1.16, 10.08], [-17.23, 2.98, 10.11], [-17.23, 6.21, 11.19], [-15.41, 4.4, 11.24], [-17.23, 2.11, 12.53], [-15.41, 0.29, 12.61], [-15.41, 3.54, 13.66], [-17.23, 5.34, 13.72], [-15.41, 1.17, 15.0], [-17.23, 2.97, 15.11], [-17.25, 6.28, 16.09], [-15.42, 4.42, 16.18], [-17.32, 2.15, 17.58], [-15.45, 0.38, 17.58], [-15.33, 3.32, 18.53], [-17.19, 5.27, 18.4], [-9.92, 4.04, 30.77], [-14.45, 2.42, 30.6], [-8.02, 2.42, 29.34], [-11.81, 2.41, 29.34], [-14.45, 4.04, 28.3], [-16.72, 4.04, 27.85], [-12.17, 4.04, 27.85], [-9.91, 4.04, 27.36], [-16.36, 2.42, 26.36], [-12.54, 2.42, 26.36], [-9.91, 2.41, 25.03], [-14.45, 4.05, 24.98], [-8.09, 4.03, 23.5], [-11.74, 4.03, 23.51], [-14.48, 2.38, 22.71], [-16.72, 2.34, 22.02], [-12.2, 2.4, 22.03], [-9.92, 5.66, 21.58], [-16.29, 4.03, 20.76], [-12.93, 4.03, 20.76], [-0.85, 4.04, 30.77], [-5.38, 2.42, 30.6], [-17.08, 2.42, 29.34], [-2.74, 2.41, 29.34], [-5.38, 4.04, 28.3], [-7.65, 4.04, 27.85], [-3.11, 4.04, 27.85], [-0.84, 4.04, 27.36], [-7.29, 2.42, 26.36], [-3.47, 2.42, 26.36], [-0.85, 2.38, 25.01], [-5.38, 4.05, 24.97], [-17.17, 4.04, 23.54], [-2.67, 4.04, 23.53], [-5.36, 2.37, 22.71], [-7.63, 2.4, 22.02], [-3.11, 2.34, 22.03], [-0.85, 5.64, 21.24], [-6.89, 4.01, 20.74], [-3.51, 4.02, 20.74], [-9.92, 0.79, 30.77], [-14.45, 5.67, 30.6], [-8.02, 5.67, 29.34], [-11.81, 5.66, 29.34], [-14.45, 0.79, 28.3], [-16.72, 0.79, 27.85], [-12.17, 0.79, 27.85], [-9.91, 0.79, 27.36], [-16.36, 5.67, 26.36], [-12.54, 5.67, 26.36], [-9.91, 5.68, 25.0], [-14.45, 0.78, 24.99], [-8.08, 0.82, 23.47], [-11.76, 0.82, 23.48], [-14.44, 5.71, 22.68], [-16.69, 5.71, 22.04], [-12.21, 5.7, 22.05], [-9.92, 2.57, 21.11], [-15.92, 0.78, 20.4], [-12.46, 0.8, 20.42], [-0.85, 0.79, 30.77], [-5.38, 5.67, 30.6], [-17.08, 5.67, 29.34], [-2.74, 5.66, 29.34], [-5.38, 0.79, 28.3], [-7.65, 0.79, 27.85], [-3.11, 0.79, 27.85], [-0.84, 0.79, 27.36], [-7.29, 5.67, 26.36], [-3.47, 5.67, 26.36], [-0.85, 5.68, 25.02], [-5.38, 0.78, 24.99], [-17.15, 0.77, 23.45], [-2.68, 0.76, 23.45], [-5.4, 5.7, 22.67], [-7.63, 5.69, 22.03], [-3.15, 5.7, 22.04], [-0.85, 2.34, 21.45], [-7.38, 0.8, 20.42], [-3.93, 0.78, 20.41]], "relaxed_positions_A": [[-13.6, 1.91, 7.73], [-11.79, 0.22, 7.63], [-11.79, 3.55, 8.56], [-13.6, 5.38, 8.79], [-11.79, 1.16, 10.08], [-13.6, 2.98, 10.11], [-13.6, 6.21, 11.19], [-11.79, 4.4, 11.24], [-13.6, 2.11, 12.53], [-11.79, 0.29, 12.61], [-11.79, 3.54, 13.66], [-13.6, 5.35, 13.73], [-11.76, 1.11, 15.05], [-13.6, 2.95, 15.09], [-13.59, 6.21, 16.13], [-11.78, 4.33, 16.27], [-13.54, 2.04, 17.44], [-11.79, 0.2, 17.73], [-11.7, 3.25, 18.69], [-13.72, 5.22, 18.5], [-9.98, 1.91, 7.73], [-8.16, 0.22, 7.63], [-8.16, 3.55, 8.56], [-9.98, 5.38, 8.79], [-8.16, 1.16, 10.08], [-9.98, 2.98, 10.11], [-9.97, 6.21, 11.19], [-8.16, 4.4, 11.24], [-9.97, 2.11, 12.53], [-8.16, 0.29, 12.61], [-8.16, 3.54, 13.66], [-9.97, 5.34, 13.75], [-8.19, 1.12, 15.05], [-9.97, 2.94, 15.1], [-9.97, 6.14, 16.21], [-8.17, 4.33, 16.28], [-9.96, 1.99, 17.46], [-8.15, 0.19, 17.74], [-8.24, 3.26, 18.74], [-9.98, 5.15, 18.74], [-6.35, 1.91, 7.73], [-4.53, 0.22, 7.63], [-4.54, 3.55, 8.56], [-6.35, 5.38, 8.79], [-4.54, 1.16, 10.08], [-6.35, 2.98, 10.11], [-6.35, 6.21, 11.19], [-4.53, 4.4, 11.24], [-6.35, 2.11, 12.53], [-4.53, 0.29, 12.61], [-4.53, 3.54, 13.66], [-6.35, 5.35, 13.73], [-4.54, 1.16, 15.02], [-6.36, 2.95, 15.09], [-6.36, 6.21, 16.12], [-4.54, 4.4, 16.23], [-6.42, 2.05, 17.43], [-4.51, 0.36, 17.65], [-4.65, 3.25, 18.66], [-6.21, 5.21, 18.46], [-2.72, 1.91, 7.73], [-0.91, 0.22, 7.63], [-0.91, 3.55, 8.56], [-2.72, 5.38, 8.79], [-0.91, 1.16, 10.08], [-2.72, 2.98, 10.11], [-2.72, 6.21, 11.19], [-0.91, 4.4, 11.24], [-2.72, 2.11, 12.53], [-0.91, 0.29, 12.61], [-0.91, 3.54, 13.66], [-2.72, 5.35, 13.73], [-0.91, 1.17, 15.0], [-2.71, 2.98, 15.12], [-2.7, 6.26, 16.12], [-0.91, 4.39, 16.32], [-2.67, 2.15, 17.55], [-0.92, 0.34, 17.83], [-0.94, 3.54, 19.0], [-2.77, 5.22, 18.41], [-17.23, 1.91, 7.73], [-15.42, 0.22, 7.63], [-15.42, 3.55, 8.56], [-17.23, 5.38, 8.79], [-15.42, 1.16, 10.08], [-17.23, 2.98, 10.11], [-17.23, 6.21, 11.19], [-15.41, 4.4, 11.24], [-17.23, 2.11, 12.53], [-15.41, 0.29, 12.61], [-15.41, 3.54, 13.66], [-17.23, 5.35, 13.73], [-15.42, 1.15, 15.02], [-17.24, 2.98, 15.12], [-17.26, 6.26, 16.13], [-15.42, 4.41, 16.21], [-17.31, 2.14, 17.56], [-15.45, 0.34, 17.65], [-15.33, 3.29, 18.58], [-17.2, 5.21, 18.46], [-9.9, 4.06, 30.84], [-14.43, 2.44, 30.67], [-8.0, 2.44, 29.41], [-11.79, 2.43, 29.41], [-14.43, 4.06, 28.37], [-16.7, 4.06, 27.92], [-12.16, 4.06, 27.92], [-9.89, 4.06, 27.43], [-16.34, 2.44, 26.43], [-12.52, 2.44, 26.43], [-9.89, 2.43, 25.08], [-14.43, 4.06, 25.01], [-8.05, 4.05, 23.56], [-11.74, 4.06, 23.58], [-14.45, 2.39, 22.73], [-16.72, 2.36, 22.05], [-12.19, 2.42, 22.1], [-9.9, 5.7, 21.63], [-16.23, 4.09, 20.83], [-12.86, 4.08, 20.81], [-0.83, 4.06, 30.84], [-5.36, 2.44, 30.67], [-17.07, 2.44, 29.41], [-2.72, 2.43, 29.41], [-5.36, 4.06, 28.37], [-7.64, 4.06, 27.92], [-3.09, 4.06, 27.92], [-0.83, 4.06, 27.43], [-7.28, 2.44, 26.43], [-3.45, 2.44, 26.43], [-0.83, 2.4, 25.09], [-5.36, 4.06, 25.0], [-17.15, 4.06, 23.59], [-2.65, 4.05, 23.59], [-5.34, 2.38, 22.72], [-7.62, 2.41, 22.08], [-3.06, 2.34, 22.05], [-0.83, 5.64, 21.34], [-6.89, 4.05, 20.78], [-3.51, 4.06, 20.81], [-9.9, 0.81, 30.84], [-14.43, 5.69, 30.67], [-8.0, 5.69, 29.41], [-11.79, 5.68, 29.41], [-14.43, 0.81, 28.37], [-16.7, 0.81, 27.92], [-12.16, 0.81, 27.92], [-9.89, 0.81, 27.43], [-16.34, 5.69, 26.43], [-12.52, 5.69, 26.43], [-9.9, 5.7, 25.07], [-14.44, 0.81, 25.04], [-8.04, 0.84, 23.55], [-11.76, 0.84, 23.55], [-14.42, 5.74, 22.73], [-16.67, 5.74, 22.11], [-12.18, 5.74, 22.12], [-9.9, 2.55, 21.3], [-15.91, 0.79, 20.45], [-12.47, 0.82, 20.49], [-0.83, 0.81, 30.84], [-5.36, 5.69, 30.67], [-17.07, 5.69, 29.41], [-2.72, 5.68, 29.41], [-5.36, 0.81, 28.37], [-7.64, 0.81, 27.92], [-3.09, 0.81, 27.92], [-0.83, 0.81, 27.43], [-7.28, 5.69, 26.43], [-3.45, 5.69, 26.43], [-0.83, 5.7, 25.09], [-5.36, 0.81, 25.03], [-17.13, 0.8, 23.51], [-2.67, 0.78, 23.51], [-5.37, 5.73, 22.72], [-7.62, 5.72, 22.1], [-3.13, 5.72, 22.1], [-0.82, 2.38, 21.46], [-7.34, 0.81, 20.5], [-3.92, 0.78, 20.45]], "largest_force_eV_per_A": 0.05}, "run_times": ["structure search with the learned potential PET-MAD and D3 (180 atoms): 295 s on 16 vCPUs (AMD EPYC).", "r²SCAN+rVV10 relaxation of a slab in our DFT code, 7 runs (80 to 180 atoms): 146 to 864 s each on 16 vCPUs (AMD EPYC, Intel Xeon).", "r²SCAN+rVV10 single point of a slab in our DFT code, 7 runs (80 to 180 atoms): 53 to 546 s each on 16 vCPUs (AMD EPYC)."]}